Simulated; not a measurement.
{"material": "perovskite SrZrO₃, as a (111) film at +2% biaxial strain", "wanted": "its permittivity, soft modes and gap, as a capacitor's dielectric", "series": ["perovskite SrMO₃, as a (111) film at +2% biaxial strain: M changes", "perovskite SrZrO₃, as a (hkl) film at +2% biaxial strain: the film's plane changes", "perovskite SrZrO₃, as a (111) film under biaxial strain: the strain changes", "perovskite AZrO₃, as a (111) film at +2% biaxial strain: A changes"], "method": "Plane-wave PAW DFT in VASP 6.6.1 (a patched build, r10 and r13), at 0 K and without spin, in a neutral periodic cell, Sr₄Zr₄O₁₂. It has a cutoff of 600 eV, mostly the GW potentials, a correction for Pulay stress, and 16 k-points, moved a quarter of a step off Γ. The learned potential PET-MAD searched for distortions from 33 shaken starts, and PBEsol relaxed its lowest minimum. Each functional relaxed the atoms and the lattice itself, and went on downhill wherever a vibration at Γ was unstable, alone or with a strain, whose stiffness was taken from the learned potential. So only distortions with this cell's period were tried. The film is a bulk cell with no surfaces, which can stretch and shear out of its plane. Its strain is counted from the stress-free cell's lattice in the same functional, made cubic at its own volume, and is positive in tension. Force constants are by central differences: along all 57 directions in PBEsol, and along the soft and polar ones (10 in r²SCAN+rVV10 and 12 in the LDA) in the others, with PBEsol's between the rest. Optical permittivities and Born charges are by perturbation theory, which VASP doesn't have for meta-GGAs. So each permittivity that is labelled r²SCAN+rVV10 has that functional's structure and forces, but PBEsol's optical part and Born charges on that structure. For fields of 1 MV/cm, the atoms are relaxed at fixed strain under the field's forces on their zero-field Born charges, with the symmetry that the field leaves. Gaps are on a finer mesh through Γ. A hybrid's is for the r²SCAN+rVV10 structure, as PBEsol's gap there plus the hybrid's change from it on a coarse mesh. The dielectric-dependent hybrid is PBE0 with its share of exact exchange set to 1 over PBEsol's mean optical permittivity there. In PBEsol and the LDA the force constants and the relaxations in a field have a real-space grid twice as fine as the structure's, since the force on Zr is sensitive to it.", "definitions": "Permittivities are relative and at fixed strain, for one domain with classical ions at 0 K, and have no part from moving walls, hopping defects or carriers. a, b and c are the conventional axes of the ideal perovskite structure, as this cell deforms them. Where it shears them, values along a, b and c are along the three perpendicular directions that lie nearest to them. A mean is a third of the trace. A numerical range is for every force constant being 0.1 eV/Å² stiffer or softer, and a permittivity is given as over a value where a direction that carries a dipole is too flat to resolve. The permittivity between two fields is the change in electric displacement over the change in field, each applied to the relaxed cell. An axis's soft mode is the lowest transverse vibration that gives at least a tenth of the ions' permittivity along it, or else the one that gives most. Where several give about a tenth, a slight change in the forces can change which that is. Even with no strain, a film's plane can split equal vibrations, and so their share. A negative frequency is an imaginary one. A polar distortion is one that allows a polarisation which the ions on their ideal sites wouldn't, and may be only a dopant's off-centring. Shifts are from the nearest ideal sites, less the anions' mean shift. Their polarisation has no part from the electrons, and includes that of the atoms that move around a dopant or vacancy, which isn't ferroelectricity. Space groups hold within 0.012 Å, and coordinations are Hoppe's effective ones. A cell's framework is the bonds of the cations on Zr's sites, up to 1.3 times each one's mean length. The cell counts as its phase while it keeps most of the ideal framework's bonds, gains few others, and keeps roughly its shape, so it may be tilted, distorted, or rebuilt around a dopant.", "known_errors": ["Against measurements, where the first method is judged by marks that were set beforehand. In these checks alone, a cell with any polar distortion counts as having a 1/ε of 0, since none of the measured crystals is ferroelectric.", "1/ε of zirconates, hafnates, scandates and like perovskites at room temperature, in r²SCAN+rVV10, PBEsol and the LDA: 22 values are off by a mean 10%, 13% and 11%, or with signs −2.5%, −8% and −2.3% (mark 20%). That passes.", "1/ε between undoped oxides or their axes, in r²SCAN+rVV10, PBEsol and the LDA: 20 changes are off by 23%, 24% and 26% of their mean size (mark 50%); the sign is right in 20, 20 and 20 of 20 (mark 80%). That passes. Scored again afterwards, with each polar cell's own permittivity: 20 changes are off by 24%, 26% and 26% of their mean size; the sign is right in 20, 19 and 20 of 20.", "Anatase's soft mode under strain, with no measurement on strained rutile, in r²SCAN+rVV10, PBEsol and the LDA: 3 changes are off by 113%, 121% and 62% of their mean size (mark 50%); the sign is right in 3, 3 and 3 of 3 (mark 100%). That misses.", "The permittivity in a field has no check against measurements for such oxides.", "Undoped oxides' soft modes at room temperature, in r²SCAN+rVV10, PBEsol and the LDA: 11 values are off by a mean 17%, 27% and 15%, or with signs −14%, −27% and −9% (mark 15%). That misses.", "Lattice constants from rutile to RuO₂, IrO₂ and SnO₂, in r²SCAN+rVV10, PBEsol and the LDA: 6 changes are off by 10%, 17% and 16% of their mean size (mark 20%); the sign is right in 6, 6 and 6 of 6 (mark 100%). That passes.", "Undoped oxides' lattice constants at room temperature, in r²SCAN+rVV10, PBEsol and the LDA: 12 values are off by a mean 0.2%, 0.3% and 1.2%, or with signs −0.2%, −0.3% and −1.2% (mark 0.5%). That passes.", "Undoped oxides' optical permittivity, which for the first method is PBEsol's on its structure, in r²SCAN+rVV10, PBEsol and the LDA: 7 values are off by a mean 15%, 16% and 15%, or with signs 15%, 16% and 15% (mark 10%). That misses.", "Undoped oxides' gaps, mostly optical ones, in HSE06, the dielectric-dependent hybrid, r²SCAN+rVV10, PBEsol and the LDA: 18 values are off by a mean 8%, 6%, 29%, 42% and 40%, or with signs −2.6%, 3.0%, −29%, −42% and −40% (mark 10%); 11 changes are off by 38%, 20%, 38%, 48% and 43% of their mean size (mark 50%); the sign is right in 10, 11, 10, 9 and 10 of 11 (mark 80%). That passes.", "A ferroelectric cell's permittivity is that of one frozen domain. So a dopant or strain that makes it more polar can lower it here, and yet raise it at room temperature, by bringing the Curie point nearer. No such permittivity has a check against measurements.", "A finer k-mesh moved a soft mode's force constant by up to 0.1 eV/Å² in rutile, anatase and SrTiO₃, which is about 3% of a permittivity of 100, and 30% of one of 1,000. Equivalent axes can differ by as much. Four cases were repeated whole on finer meshes, which moved their gaps by under 1%.", "In the first 63 repeats in Quantum ESPRESSO, with other potentials, PBEsol's 1/ε differed by a median 3%. Soft crystals differed more: KTaO₃'s permittivity was about 330 here and 2,500 there, and BaO's 109 and 75.", "The learned potential slightly favours polar forms. Of the first 135 cells that were searched again from another seed, two ended lower, by 1 and 4 meV per formula unit. "], "static_permittivity_normal_to_the_film": {"r²SCAN+rVV10": 35.2, "PBEsol": 38.7, "LDA": 33.9}, "static_permittivity_along_a_b_c": {"r²SCAN+rVV10": [38.0, 38.0, 43.2], "PBEsol": [41.0, 41.0, 49.1], "LDA": [35.1, 35.1, 41.8]}, "mean_static_permittivity": {"r²SCAN+rVV10": 39.7, "PBEsol": 43.7, "LDA": 37.3}, "principal_static_permittivities": {"r²SCAN+rVV10": [34.5, 40.4, 44.2], "PBEsol": [37.6, 43.1, 50.3], "LDA": [33.1, 36.0, 42.8]}, "optical_permittivity_along_a_b_c": {"PBEsol on the r²SCAN+rVV10 structure": [4.68, 4.68, 4.66], "PBEsol": [4.68, 4.68, 4.66], "LDA": [4.68, 4.68, 4.65]}, "normal to the film": {"static_permittivity's_numerical_range": {"r²SCAN+rVV10": [34.4, 36.1], "PBEsol": [37.7, 39.9], "LDA": [33.1, 34.8]}, "permittivity_between_fields_of_±1_MV_per_cm": {"r²SCAN+rVV10": 35.0, "PBEsol": 38.8, "LDA": 34.0}, "polarisation_gained_in_each_field_uC_per_cm2": {"r²SCAN+rVV10": [3.01, 3.01], "PBEsol": [3.35, 3.35], "LDA": [2.92, 2.92]}, "energy_stored_in_each_field_J_per_cm3": {"r²SCAN+rVV10": [1.5, 1.5], "PBEsol": [1.68, 1.68], "LDA": [1.46, 1.46]}}, "soft_mode_along_a_b_c_per_cm": {"r²SCAN+rVV10": [135, 135, 113], "PBEsol": [131, 131, 107], "LDA": [143, 143, 112]}, "its_share_of_the_ions'_permittivity": {"r²SCAN+rVV10": [0.14, 0.14, 0.3], "PBEsol": [0.14, 0.14, 0.4], "LDA": [0.12, 0.12, 0.34]}, "the_cell's_lowest_and_highest_optical_vibration_per_cm": {"PBEsol": [90, 754]}, "gap_eV": {"r²SCAN+rVV10": 4.15, "PBEsol": 3.62, "LDA": 3.68, "HSE06": 5.21, "dielectric-dependent hybrid": 5.63}, "dielectric-dependent_hybrid's_share_of_exact_exchange": 0.214, "space_group": {"r²SCAN+rVV10": "P2_1/c", "PBEsol": "P2_1/c", "LDA": "P2_1/c"}, "a_b_c_A": {"r²SCAN+rVV10": [4.131, 4.131, 4.139], "PBEsol": [4.119, 4.119, 4.128], "LDA": [4.083, 4.083, 4.092]}, "angles_deg": {"r²SCAN+rVV10": [91.3, 91.3, 91.4], "PBEsol": [91.3, 91.3, 91.5], "LDA": [91.4, 91.4, 91.5]}, "volume_per_formula_unit_A3": {"r²SCAN+rVV10": 70.57, "PBEsol": 69.97, "LDA": 68.16}, "mean_polar_shift_of_Zr_along_a_b_c_A": {"r²SCAN+rVV10": [0.0, 0.0, 0.0], "PBEsol": [0.0, 0.0, 0.0], "LDA": [0.0, 0.0, 0.0]}, "mean_angle_at_the_anions_that_join_octahedra_deg": {"r²SCAN+rVV10": 156.3, "PBEsol": 155.7, "LDA": 154.8}, "as_a_film": {"normal_along_a_b_c": [0.58, 0.58, 0.58], "mean_stress_in_the_plane_GPa": {"r²SCAN+rVV10": 5.4, "PBEsol": 5.1, "LDA": 5.3}, "energy_over_the_stress-free_cell_meV_per_formula_unit": {"r²SCAN+rVV10": 45.3, "PBEsol": 42.0, "LDA": 42.3}}, "what_explains_them_in_r²SCAN+rVV10": {"by_element": {"Sr": {"mean_bond_A": 2.699, "shortest_bond_A": 2.535, "coordination": 7.9, "largest_shift_A": 0.2, "mean_PBEsol_born_charge_along_a_b_c_e": [2.5, 2.5, 2.46]}, "Zr": {"mean_bond_A": 2.112, "shortest_bond_A": 2.104, "coordination": 6.0, "largest_shift_A": 0.0, "mean_PBEsol_born_charge_along_a_b_c_e": [5.95, 5.95, 5.95]}, "O": {"largest_shift_A": 0.44, "mean_PBEsol_born_charge_along_a_b_c_e": [-2.82, -2.82, -2.8]}}, "framework's_bonds": {"ideal": 24, "lost": 0, "new": 0}, "valence_edge": {"over_the_mean_potential_at_the_oxygen_cores_eV": 121.5, "elements'_shares": {"O": 0.95}}, "conduction_edge": {"over_the_mean_potential_at_the_oxygen_cores_eV": 125.65, "elements'_shares": {"Zr": 0.85, "Sr": 0.11}}}, "changes": {"from": "perovskite SrZrO₃, as a (111) film at 0% biaxial strain", "1000 over the static permittivity normal to the film": {"r²SCAN+rVV10": 0.3, "PBEsol": 0.1, "LDA": 0.5, "methods_agree_on_the_sign": "too close to tell"}, "1000 over the mean static permittivity": {"r²SCAN+rVV10": -3.8, "PBEsol": -3.7, "LDA": -3.0, "methods_agree_on_the_sign": "yes"}, "the permittivity between fields of ±1 MV/cm normal to the film": {"r²SCAN+rVV10": -0.9, "PBEsol": 0.0, "LDA": 0.6, "methods_agree_on_the_sign": "too close to tell"}, "the gap, in eV": {"r²SCAN+rVV10": -0.14, "PBEsol": -0.13, "LDA": -0.11, "HSE06": -0.14, "dielectric-dependent hybrid": -0.14, "methods_agree_on_the_sign": "yes"}}, "r²SCAN+rVV10_structure": {"cell_A": [[4.079, 4.079, -0.088], [4.182, -4.182, 0.0], [0.104, 0.104, -8.276]], "fractional_positions": {"Sr": "0.9919 0.0330 0.4978; 0.0081 0.9670 0.0022; 0.5081 0.5330 0.5022; 0.4919 0.4670 0.9978", "Zr": "0.0000 0.5000 0.7500; 0.0000 0.5000 0.2500; 0.5000 0.0000 0.7500; 0.5000 0.0000 0.2500", "O": "0.0721 0.4807 0.4989; 0.9279 0.5193 0.0011; 0.2135 0.2156 0.7888; 0.4279 0.9807 0.5011; 0.2138 0.2137 0.2120; 0.5721 0.0193 0.9989; 0.2862 0.7137 0.7880; 0.2865 0.7156 0.2112; 0.7138 0.2863 0.7120; 0.7865 0.7844 0.7112; 0.7135 0.2844 0.2888; 0.7862 0.7863 0.2880"}}, "run_times": ["a search with the learned potential PET-MAD, 2 runs (20 atoms): 70 to 86 s each on 16 vCPUs (AMD EPYC).", "PBEsol relaxation in VASP, 4 runs (20 atoms): 110 to 218 s each on 16 vCPUs (AMD EPYC, Intel Xeon).", "PBEsol forces on displaced atoms in VASP, 8 runs (20 atoms): 498 to 1,606 s each on 16 vCPUs (AMD EPYC, Intel Xeon).", "r²SCAN+rVV10 relaxation in VASP, 2 runs (20 atoms): 750 to 877 s each on 16 vCPUs (AMD EPYC).", "PBEsol permittivity and Born charges by perturbation theory in VASP, 3 runs (20 atoms): 610 to 721 s each on 16 vCPUs (AMD EPYC).", "r²SCAN+rVV10 forces on displaced atoms in VASP, 4 runs (20 atoms): 724 to 1,065 s each on 16 vCPUs (AMD EPYC, Intel Xeon).", "r²SCAN+rVV10 relaxation under constant forces in VASP (20 atoms): 826 s on 16 vCPUs (AMD EPYC).", "r²SCAN+rVV10 levels on a fine mesh in VASP (20 atoms): 378 s on 16 vCPUs (AMD EPYC).", "PBEsol relaxation under constant forces in VASP (20 atoms): 309 s on 16 vCPUs (AMD EPYC).", "PBEsol levels on a fine mesh in VASP, 3 runs (20 atoms): 201 to 253 s each on 16 vCPUs (AMD EPYC).", "LDA relaxation in VASP, 2 runs (20 atoms): 197 to 265 s each on 16 vCPUs (AMD EPYC).", "LDA forces on displaced atoms in VASP, 5 runs (20 atoms): 96 to 1,269 s each on 16 vCPUs (AMD EPYC, Intel Xeon).", "LDA permittivity and Born charges by perturbation theory in VASP (20 atoms): 503 s on 16 vCPUs (Intel Xeon).", "LDA relaxation under constant forces in VASP (20 atoms): 240 s on 16 vCPUs (AMD EPYC).", "LDA levels on a fine mesh in VASP (20 atoms): 196 s on 16 vCPUs (AMD EPYC).", "HSE06 single point in VASP, 2 runs (20 atoms): 455 to 479 s each on 32 vCPUs (AMD EPYC, Intel Xeon).", "dielectric-dependent hybrid single point in VASP (20 atoms): 371 s on 32 vCPUs (AMD EPYC)."]}